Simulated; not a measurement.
{"formula": "Fe5Ni3", "space_group": "Cmmm", "property": "surface energy and work function", "of": {"face": "(1 1 0)", "terminations": ["Fe, with Ni at 0.25 Å beneath it as cut", "FeNi, with Fe at 1.07 Å beneath it as cut"]}, "method": {"name": "r²SCAN on a slab", "program": "dft", "known_error": "In our r²SCAN tests on four faces of Fe and Ni, work functions were 0.25 to 1.0 eV too low, and Fe's mean surface energy matched measurement; other magnets' are untested."}, "notes": ["The slab was started in the crystal's magnetic order, and no other was tried at the face.", "The surface stress is rough: in our test on one face of a metal, it went from 0.8 to 1.9 N/m with the mesh and the thickness.", "The moments are sizes, for each element's outermost atoms, however deep those lie. Each is within a sphere whose radius is about 0.4 of its atom's shortest bond, so a change in that bond at the face changes the value by that alone.", "The cut breaks 36.5 Fe–Ni (2.42 to 2.75 Å), 15.6 Fe–Fe (2.45 to 2.48 Å) and 10.4 Ni–Ni (2.58 Å) bonds per nm², for the two new faces together.", "The slab's two sides differ, so its energy and stress are their means, and any pair of numbers is in the order of the terminations.", "The slab is bare and stoichiometric. A learned potential (PET-OMat) chose its cut and starting positions, from which r²SCAN relaxed it, with its middle held. A reconstruction may have been missed, and no other thickness was tried.", "The remaining notes are on the crystal's structure and ground state.", "r²SCAN puts the magnetic metals Cr, Fe and Co too low in energy beside many of their compounds, so one that has been made can seem unstable, most of all where that element is among its competing phases.", "r²SCAN can give a metal moments that are too large, or that the real one lacks, and can choose the wrong order."], "caution": "Some of these results are doubtful; see the notes after them.", "values": {"mean_surface_energy_J_per_m2": 2.41, "work_function_eV": [4.29, 4.17], "mean_tensile_surface_stress_averaged_over_directions_N_per_m": 1.1, "outer_atoms_move_out_from_slab_middle_A": [{"Fe": -0.09}, {"Ni": -0.21, "Fe": -0.07}], "moment_within_spheres_of_topmost_atoms_μB": [{"Fe": 3.17, "Ni": 0.92}, {"Fe": 3.19, "Ni": 0.93}], "their_moment_within_spheres_in_the_crystal_μB": [{"Fe": 3.01, "Ni": 0.9}, {"Fe": 2.85, "Ni": 0.88}]}, "structure": {"cell": {"a": 6.062, "b": 7.722, "c": 3.911}, "sites": [["Fe", "2a", 0, 0, 0], ["Fe", "4e", 0.25, 0.25, 0], ["Fe", "4j", 0, 0.2749, 0.5], ["Ni", "2b", 0.5, 0, 0], ["Ni", "4h", 0.2214, 0, 0.5]], "relaxed_in": "r²SCAN", "starting_structure": "a calculated one from the Alexandria database", "slab": {"atoms": 24, "thickness_A": 14.3, "surface_cell": {"a": 3.91, "b": 4.91, "gamma": 90.0}}}, "ground_state": {"method": "r²SCAN", "program": "dft", "energy_above_hull_meV_per_atom": 37, "magnetic_order": "ferromagnetic"}, "notes_on_the_results": {"notes": ["Relaxing moves Ni atoms by up to 2.3 Å, so the values are of a face that has rearranged, and may no longer end as it was cut.", "Another cut of this face gives 2.48 J/m², as the mean of its two sides.", "Another cut of this face gives 2.54 J/m².", "The remaining notes are on the crystal's structure and ground state.", "The crystal's relaxation moved far from the starting structure."]}, "run_times": {"this_property": ["The learned potential PET-OMat, first guess at the structure, which DFT may not use (8 atoms): 9 s on 4 vCPUs (AMD EPYC).", "The learned potential PET-OMat, screening and relaxations of candidate slabs, 3 runs (at most 96 atoms): from 35 s (1 face) to 4.4 min (12 faces) on 16 vCPUs (AMD EPYC), summing to 5.9 min.", "r²SCAN relaxation in a fixed cell, 2 runs (spin-polarised, cell with vacuum, 5 steps): 2.2 min (48 atoms, 32 k-points) and 3.0 min (24 atoms, 80 k-points) on 16 vCPUs.", "r²SCAN relaxation in a fixed cell (24 atoms, 64 k-points, spin-polarised, cell with vacuum, 5 steps): 6 s on one H100 GPU.", "r²SCAN single point, 4 runs (spin-polarised): from 26 s (8 atoms, 2,448 k-points) to 4.0 min (48 atoms, 72 k-points, cell with vacuum) on 16 vCPUs, summing to 7.8 min.", "r²SCAN single point, 2 runs (8 atoms, spin-polarised): 2.5 min (2,352 k-points) and 4.7 min (2,304 k-points) on 4 vCPUs (Intel Xeon).", "r²SCAN relaxation in a fixed cell, 2 runs (spin-polarised, cell with vacuum): 4.0 min (48 atoms, 40 k-points, 6 steps) and 5.5 min (24 atoms, 80 k-points, 14 steps) on 16 vCPUs (AMD EPYC).", "r²SCAN single point, 3 runs (spin-polarised): from 79 s (16 atoms, 1,176 k-points) to 3.1 min (48 atoms, 84 k-points, cell with vacuum) on 16 vCPUs (AMD EPYC), summing to 6.7 min.", "Together these used 9.8 vCPU-hours and 6 s of an H100.", "These runs were for 5 cuts of its faces together."]}}